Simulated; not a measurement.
{"formula": "Pa3Ru2RhGa3", "space_group": "P-62m", "property": "orbital make-up of the electronic states", "method": {"name": "r²SCAN, with Löwdin's projections of the states", "program": "our DFT code", "known_error": "In our tests on 61 crystals, our DFT code and VASP agreed within 0.05 eV on a centre and 1 point on a share nine times in ten, but another choice of orbitals often changes a share by 10 to 60% of itself, and typically moves a centre by 0.1 eV, or by 0.3 for an early metal's d and 0.7 for a metal's p."}, "notes": ["Our DFT code projects the states on free atoms' orbitals, made orthogonal by Löwdin's method, and our own script averages over energy, so counts and shares are approximate.", "A shell's centre is the mean energy of the middle 80% of its filled states, over all its element's atoms, and its marks are the means around their 10% and 90% points. Its count includes its share of the bonds, so a formally empty shell has one too.", "Energies are from the Fermi level, and states are counted down to −12 eV, or −17 for Pa 6d, Ga 4s and Ga 4p. A shell may have gaps between its marks, so its centre is a mean and needn't be a level. Weight in a distant band can pull a mark far out, and the centre too.", "In reality the 5f states of Pa are much changed by spin–orbit coupling and by correlation, which are left out, so their figures are only a rough guide.", "Densities of states are of both spins, and are converged to about 5%, except beside narrow peaks and in dips. Those at the Fermi level are averaged over about 0.1 eV, so beside a steep edge they take in its tail.", "The rest of the states lies in shells that aren't named, such as most elements' outer s, or in no orbital, as between the atoms. Most metals' empty p shells aren't projected on, so their neighbours' counts and shares take in part of that weight.", "The d shell of Pa is wide enough to take in part of the neighbours' states, so its weight in the filled states and at the Fermi level can be too high.", "The remaining notes are on the crystal's structure and ground state.", "Few compounds of Pa have been made, so a missing competing phase is likelier than usual.", "DFT can miss strong correlation in the 5f bands of protactinium, so the real states at the Fermi level may be quite different."], "structure": {"cell": {"a": 7.023, "c": 3.939}, "sites": [["Pa", "3f", 0.4186, 0, 0], ["Ru", "2d", "1/3", "2/3", 0.5], ["Rh", "1a", 0, 0, 0], ["Ga", "3g", 0.7596, 0, 0.5]], "relaxed_in": "r²SCAN", "starting_structure": "a calculated one from the Alexandria database"}, "values": {"filled_shells": {"Pa 6d": {"electrons_per_atom": 3.1, "centre_eV": -2.76, "lower_mark_eV": -6.1, "upper_mark_eV": -0.5}, "Pa 5f": {"electrons_per_atom": 1.6, "centre_eV": -1.38, "lower_mark_eV": -3.3, "upper_mark_eV": -0.2}, "Ru 4d": {"electrons_per_atom": 7.2, "centre_eV": -2.61, "lower_mark_eV": -4.0, "upper_mark_eV": -1.2}, "Rh 4d": {"electrons_per_atom": 8.2, "centre_eV": -2.86, "lower_mark_eV": -4.6, "upper_mark_eV": -1.5}, "Ga 4s": {"electrons_per_atom": 1.0, "centre_eV": -6.61, "lower_mark_eV": -8.5, "upper_mark_eV": -2.0}, "Ga 4p": {"electrons_per_atom": 1.9, "centre_eV": -2.72, "lower_mark_eV": -5.6, "upper_mark_eV": -0.4}}, "states_at_the_fermi_level_per_eV_per_atom": 0.69, "mean_states_per_eV_per_atom_in_ranges_from_the_fermi_level": {"−1.5 to 0 eV": 0.77, "−0.3 to 0 eV": 0.94, "0 to 0.3 eV": 0.64, "0 to 1.5 eV": 2.15}, "shares_at_the_fermi_level_percent": {"Pa 5f": 47, "Pa 6d": 21, "Ga 4p": 13, "Ru 4d": 11, "Rh 4d": 3, "Ga 4s": 1, "the rest": 4}, "states_at_the_fermi_level_per_eV_per_atom_of_its_element": {"Pa 6d": 0.43, "Pa 5f": 0.97, "Ru 4d": 0.34, "Rh 4d": 0.21, "Ga 4s": 0.021, "Ga 4p": 0.27}}, "ground_state": {"method": "r²SCAN", "program": "our DFT code", "energy_above_hull_meV_per_atom": 0, "magnetic_order": "none"}, "notes_on_the_results": {"notes": ["Within 1.5 eV of the Fermi level the density of states, per eV and atom and averaged over about 0.1 eV, is highest (4.14) at +1.35 eV. Within 1.5 eV of the Fermi level it is lowest (0.46) at +0.30 eV."]}, "run_times": {"this_property": ["Our DFT code, r²SCAN single point with density of states (9 atoms, 324 k-points, 2,057-point k-mesh for the density of states): 45 s on 16 vCPUs (Intel Xeon)."]}}